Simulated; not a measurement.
{"formula": "Y2FePt9", "space_group": "P4/mmm", "property": "plasma frequency and Fermi velocity", "method": {"name": "r²SCAN", "program": "The DFT code and BoltzTraP2 26.3.1", "known_error": "In our tests on 28 metals, its plasma frequencies missed the measured ones by 13% in the median and were mostly too high, most of all in the magnets Fe and FeSn, at 1.7 and 2.6 times the measured."}, "notes": ["BoltzTraP2 interpolated the bands from 1734 irreducible k-points. The sums over the Fermi surface are at 300 K, without spin–orbit coupling. The plasma frequency is Drude's, unscreened. All electrons are taken to have one mean free path λ, which isn't calculated. Correlations that make electrons heavier are left out.", "These are the figures of the magnetic order that is given, and can change much with that order.", "The remaining notes are on the crystal's structure and ground state.", "r²SCAN puts the magnetic metals Cr, Fe and Co too low in energy beside many of their compounds, so one that has been made can seem unstable, most of all where that element is among its competing phases.", "r²SCAN can give a metal moments that are too large, or that the real one lacks, and can choose the wrong order."], "values": {"plasma_frequency_eV": 3.9, "rms_fermi_velocity_1e5_m_per_s": 3.97, "resistivity_times_mean_free_path_1e-16_ohm_m2": 14.4, "lowest_plasma_frequency_eV": 3.24, "highest_plasma_frequency_eV": 4.18, "resistivity_times_mean_free_path_along_best_axis_1e-16_ohm_m2": 12.6, "resistivity_times_mean_free_path_along_worst_axis_1e-16_ohm_m2": 20.2, "spin_polarisation_of_current_percent": 8}, "structure": {"cell": {"a": 4.042, "c": 12.03}, "sites": [["Y", "2g", 0, 0, 0.3278], ["Fe", "1a", 0, 0, 0], ["Pt", "1c", 0.5, 0.5, 0], ["Pt", "2e", 0, 0.5, 0.5], ["Pt", "2h", 0.5, 0.5, 0.3263], ["Pt", "4i", 0, 0.5, 0.1515]], "relaxed_in": "r²SCAN", "starting_structure": "a calculated one from the Alexandria database"}, "ground_state": {"method": "r²SCAN", "program": "dft", "energy_above_hull_meV_per_atom": 17, "magnetic_order": "ferromagnetic"}, "notes_on_the_results": {"notes": ["The plasma frequency is 4.18 eV in the ab plane and 3.24 along c, with a root mean square of 3.90.", "The resistivity times λ is 12.6 × 10⁻¹⁶ Ω m² in the ab plane and 20.2 along c, with a harmonic mean of 14.4.", "The mean plasma frequency is 2.87 eV for the majority spin and 2.64 eV for the minority spin, which add in squares. In these sums the two spins have 0.29 and 0.31 states per eV and atom, with root-mean-square velocities of 4.21 and 3.73 × 10⁵ m/s. With one relaxation time, the current's spin polarisation is 8%, in favour of the majority spin."]}, "run_times": {"this_property": ["r²SCAN single point with band energies, 14 runs (12 atoms, 484 k-points, spin-polarised): from 17 s (bands at 338 k-points) to 60 s (bands at 320 k-points) on 16 vCPUs (AMD EPYC), summing to 7.5 min.", "BoltzTraP2, band interpolation and Boltzmann transport, 5 runs (12 atoms): from 6 s (17 bands, 50 irreducible k-points) to 32 s (18 bands, 1,734 irreducible k-points) on 4 vCPUs (Intel Xeon), summing to 66 s.", "Together these used 2.1 vCPU-hours."]}}